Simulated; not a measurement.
{"formula": "Sr3In(BO3)3", "space_group": "R-3", "property": "refractive index and optical absorption", "method": {"name": "r²SCAN by independent particles, moved to HSE06's gap, without excitons, local fields, phonons or spin–orbit coupling", "program": "dft", "known_error": "In our tests on 54 crystals with direct gaps over 1.2 eV, it missed the refractive index measured below the gap by 3% on average, while Abbe numbers were about a quarter too high, and absorption near the edge was often only half the measured."}, "notes": ["The remaining notes are on the crystal's structure and ground state.", "The gap in r²SCAN is typically 20 to 30% too narrow, by our tests."], "values": {"refractive_index_at_long_wavelengths": 1.73, "electronic_permittivity": 2.99, "refractive_index_at_589_nm": 1.75, "refractive_index_at_589_nm_by_polarisation": {"across c": 1.74, "along c": 1.76}, "birefringence_at_long_wavelengths": 0.013, "birefringence_at_589_nm": 0.013, "abbe_number": 61, "onset_of_direct_absorption_at_1_per_μm_eV": 6.33, "onset_above_band_gap_eV": 0.7, "onset_of_direct_absorption_at_10_per_μm_eV": 6.67, "direct_absorption_at_589_nm_per_μm": 0, "efficiency_of_an_ideal_solar_cell_0.5_μm_thick_by_direct_absorption_percent": 0.0}, "structure": {"cell": {"a": 12.188, "c": 9.195}, "sites": [["Sr", "18f", 0.0398, 0.4696, 0.3071], ["In", "3a", 0, 0, 0], ["In", "3b", 0, 0, 0.5], ["B", "18f", 0.0566, 0.1944, 0.2348], ["O", "18f", 0.0055, 0.2634, 0.1825], ["O", "18f", 0.0327, 0.8768, 0.1457], ["O", "18f", 0.0518, 0.1711, 0.383]], "relaxed_in": "r²SCAN", "starting_structure": "a calculated one from the Materials Cloud three-dimensional crystals database, as copied in the data set Massive Atomic Diversity"}, "ground_state": {"method": "r²SCAN", "program": "dft", "energy_above_hull_meV_per_atom": 0, "magnetic_order": "none"}, "notes_on_the_results": {"notes": ["Every transition is moved up by 1.12 eV, which makes the least direct gap 5.77 eV, as in HSE06. The band gap in HSE06 is 5.63 eV, and without phonons nothing is absorbed between the two.", "The transition across r²SCAN's least direct gap, at Γ, is weak: its Kane energy 2|p|²/m is 0.03 eV, as a mean over polarisations (0.05 across c and 0.00 along c). That is summed over the 3 transitions within about 0.03 eV of the lowest. The first transition at that point whose mean Kane energy is 1 eV or more lies 0.61 eV higher.", "Direct absorption that is under 1 per μm, but can still matter in a thick piece, begins at the least direct gap of 5.77 eV.", "Some polarisation reaches 1 per μm at 6.21 eV, and at 6.36 eV all of them do, a spread of 0.15 eV. By axis, it is first reached at 6.36 eV across c and 6.21 eV along c.", "Up to 13 eV, the mean ε₂, smoothed, has peaks of 1.2 at 7.3 eV and 4.0 at 9.7 eV.", "The onsets share the error of HSE06's gap. In our tests on crystals other than halides to which it gave 4 to 6 eV, HSE06 missed 14 measured band gaps by 0.4 eV on average, nearly always too narrow, and 28 edges of absorption by as much, either way."]}, "run_times": {"this_property": ["HSE06 single point with band energies (32 atoms, 3×3×3 k-mesh, bands at 3 k-points): 42 s on 16 vCPUs (AMD EPYC).", "r²SCAN single point with independent-particle optics (32 atoms, 54 k-points, 119 empty bands): 17 min on 4 vCPUs (AMD EPYC).", "r²SCAN single point with independent-particle optics (32 atoms, 54 k-points, 1 k-point for the optics, 87 empty bands): 17 s on 16 vCPUs (AMD EPYC).", "Together these used 82 vCPU-minutes."]}}